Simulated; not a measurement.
{"material": "Pnnm CuSe₂(010) on P6₃/mmc Cr₂AlC(0001)", "family": "joints between two conductors", "design": {"substrate": "Cr2AlC", "film": "CuSe2", "fit": 1}, "method": "One abrupt interface between two stoichiometric slabs in vacuum, at 0 K, with the film strained to the substrate. Indices are on the axes of each space group's standard setting. Each crystal was relaxed beforehand in r²SCAN+rVV10 in VASP. The learned potential PET-MAD ranked its faces and endings, and with D3 chose the arrangement, and but for magnetic metals and some other magnets set the film's thinning and inner displacements and each slab's far face, which DFT holds as they are. r²SCAN+rVV10 in our DFT code (PAW, 480 eV, dipole correction) relaxed up to 6 Å on each side of the interface, and the same atoms of each slab alone, for up to three pairs of endings. The values are those of the pair with the highest work of separation less the cost of its two cuts, which is the potential's less what the bare slabs gain in DFT.", "check_against_measurements": {"summary": "The works were compared with published values for 30 pairs. The 6 pairs of solid elements, whose values rest on estimated surface energies, were 0.27 J/m² off (root mean square), but the 24 of a metal on a carbide, nitride or boride, mostly measured as liquid drops and then raised by 28% (the median by which the solid metals' calculated surface energies exceed their liquids' measured surface tensions), were 1.3 J/m² too high on average, and their differences hardly beat predicting none (1.15 against 1.26 J/m²). The work functions of 41 faces, nearly all of elements, were 0.31 eV off, and 0.11 eV too low on average. Works between other compounds, and the distance, are unchecked. About a fifth of the library was added after this comparison: most of its magnets, ordered alloys and semimetals, every crystal of over 24 atoms, and those with Pr, Nd or a noble gas.", "properties": {"work of separation": {"bar": "missed, with an error in a change of 1.18 J/m², against a bar of 0.45 and 1.44 for predicting no change", "least_change_taken_as_resolved": "1.45 J/m²"}, "contact potential": {"bar": "missed, with an error in a change of 0.41 eV, against a bar of 0.30 and 0.82 for predicting no change", "least_change_taken_as_resolved": "0.45 eV"}}}, "warnings": ["Cr₂AlC is taken to have no magnetic order, and so has no spin here, whether or not r²SCAN would give it a moment.", "Nothing tests how far the two crystals would react in time, or whether this interface could be grown. Other faces, endings or oxygen contents can give very different values."], "caution": "Some of these results are doubtful; see the notes after them.", "substrate": {"formula": "Cr2AlC", "space_group": "P6_3/mmc", "lattice_lengths_A": [2.824, 2.824, 12.603], "face": "(0001)", "cells_in_the_ending": 1, "outer_planes_before_relaxing": "Cr, C at 1.1 Å, Cr at 2.1 Å", "on_the_relaxed_bare_face": "each element's outermost atom lies at a depth of 0.0 Å for Cr, 1.0 Å for C and 4.2 Å for Al", "bare_work_function_eV": 4.72}, "film": {"formula": "CuSe2", "space_group": "Pnnm", "lattice_lengths_A": [5.006, 6.195, 3.737], "face": "(010)", "cells_in_the_ending": 1, "outer_planes_before_relaxing": "Se, Cu at 0.7 Å, Se at 1.4 Å", "on_the_relaxed_bare_face": "each element's outermost atom lies at a depth of 0.0 Å for Se and 0.9 Å for Cu", "note": "The lattice lengths are the unstrained crystal's, and the bare levels the strained film's.", "bare_work_function_eV": 5.11}, "fit": "3 cells of CuSe₂(010) on 8 of Cr₂AlC(0001), with [100] along [1-100], in 55.3 Å² and 100 atoms; the film is strained by +0.8% and −2.3% in the plane and +1.4% along its normal", "values": {"work_of_separation_J_per_m2": 3.35, "shortest_distance_across_A": 2.35, "contact_potential_eV": 0.39}, "standard_errors": {}, "definitions": {"work_of_separation_J_per_m2": "The energy to part the interface into two relaxed slabs, with the film still strained.", "shortest_distance_across_A": "The shortest distance between an atom of the substrate and one of the film.", "contact_potential_eV": "The film's work function less the substrate's, on the bare faces that join."}, "search": ["the learned potential PET-MAD, with D3's dispersion, relaxed 32 placings of 2 pairs of endings, and has a work of separation of 3.36 J/m² for this one", "Cr₂AlC ends, before relaxing and in one cell of its face, in Cr, C at 1.1 Å, Cr at 2.1 Å", "CuSe₂ ends, before relaxing and in one cell of its face, in Se, Cu at 0.7 Å, Se at 1.4 Å"], "other_endings": ["in the same DFT with Cr₂AlC ending in Al, Cr at 2.1 Å, which ranks 1.31 J/m² behind: contact potential +0.62 eV and work of separation 2.01 J/m², with a bare work function of 4.49 eV for Cr₂AlC and Se–Al nearest across (its joined cell's furthest atom, of Se, moved 2.35 Å; less sure, for a rearranged joined cell and the start of a reaction or of mixing)"], "bonding": "shortest distance across 2.35 Å (Se–Cr, the film's atom first); contacts within 1.17 times their covalent radii and 0.7 Å of both atoms' shortest: Se–Cr 21.7 per nm² at 2.35–2.62 Å, Cu–Cr 12.7 per nm² at 2.49–2.83 Å", "structure": {"cell_A": [[0.0, 4.892, 0.0], [-11.297, 0.0, 0.0], [0.0, 0.0, 38.4]], "symbols": "Al Cr C Cr Al Cr C Cr Al Cr C Cr Al Cr C Cr Al Cr C Cr Al Cr C Cr Al Cr C Cr Al Cr C Cr Al Cr C Cr Al Cr C Cr Al Cr C Cr Al Cr C Cr Al Cr C Cr Al Cr C Cr Al Cr C Cr Al Cr C Cr Se Cu Se Se Cu Se Se Cu Se Se Cu Se Se Cu Se Se Cu Se Se Cu Se Se Cu Se Se Cu Se Se Cu Se Se Cu Se Se Cu Se", "substrate_atoms": 64, "positions_from_the_learned_potential_A": [[-8.48, 1.64, 7.21], [-7.06, 0.82, 9.38], [-8.47, 0.0, 10.44], [-8.47, 1.63, 11.52], [-7.06, 0.81, 13.64], [-8.45, 1.62, 15.73], [-8.5, 0.01, 16.84], [-7.11, 0.92, 17.97], [-9.89, 4.08, 7.21], [-8.47, 3.26, 9.38], [-9.88, 2.45, 10.44], [-9.88, 4.08, 11.52], [-8.46, 3.26, 13.63], [-9.87, 4.08, 15.71], [-9.91, 2.43, 16.75], [-8.55, 3.22, 17.83], [-5.65, 1.64, 7.21], [-4.24, 0.82, 9.38], [-5.65, 0.0, 10.44], [-5.65, 1.63, 11.52], [-4.25, 0.82, 13.62], [-5.67, 1.64, 15.75], [-5.66, 0.03, 16.85], [-4.28, 0.78, 17.9], [-7.07, 4.08, 7.21], [-5.65, 3.26, 9.38], [-7.06, 2.45, 10.44], [-7.06, 4.08, 11.52], [-5.66, 3.26, 13.64], [-7.05, 4.11, 15.8], [-7.06, 2.48, 16.84], [-5.5, 3.22, 17.91], [-2.83, 1.64, 7.21], [-1.41, 0.82, 9.38], [-2.82, 0.0, 10.44], [-2.82, 1.63, 11.52], [-1.42, 0.81, 13.6], [-2.86, 1.61, 15.69], [-2.82, 4.88, 16.78], [-1.39, 0.86, 17.74], [-4.24, 4.08, 7.21], [-2.82, 3.26, 9.38], [-4.24, 2.45, 10.44], [-4.24, 4.08, 11.52], [-2.84, 3.26, 13.61], [-4.25, 4.09, 15.72], [-4.19, 2.44, 16.78], [-2.76, 3.25, 17.85], [-0.0, 1.64, 7.21], [-9.88, 0.82, 9.38], [-0.0, 0.0, 10.44], [-11.3, 1.63, 11.52], [-9.87, 0.81, 13.61], [-11.27, 1.6, 15.66], [-0.01, 4.86, 16.75], [-9.91, 0.82, 17.84], [-1.42, 4.08, 7.21], [-0.0, 3.26, 9.38], [-1.41, 2.45, 10.44], [-1.41, 4.08, 11.52], [-11.29, 3.27, 13.6], [-1.42, 4.07, 15.68], [-1.39, 2.43, 16.65], [-0.05, 3.22, 17.81], [-9.28, 0.15, 31.19], [-11.16, 3.71, 30.27], [-9.27, 2.09, 29.88], [-11.16, 4.61, 27.97], [-9.28, 1.23, 27.31], [-11.16, 2.73, 26.59], [-9.27, 0.31, 24.96], [-11.18, 3.59, 24.14], [-9.29, 2.11, 23.49], [-11.01, 4.77, 21.97], [-9.33, 4.2, 20.36], [-1.33, 2.25, 19.68], [-1.75, 0.15, 31.19], [-3.63, 3.71, 30.27], [-1.74, 2.09, 29.88], [-3.63, 4.61, 27.97], [-1.75, 1.23, 27.31], [-3.63, 2.73, 26.59], [-1.82, 0.31, 24.79], [-3.63, 3.57, 24.28], [-1.83, 2.17, 23.37], [-3.92, 4.15, 19.69], [-0.43, 4.74, 19.82], [-5.67, 1.64, 19.75], [-5.51, 0.15, 31.19], [-7.39, 3.71, 30.27], [-5.51, 2.09, 29.88], [-7.39, 4.61, 27.97], [-5.51, 1.23, 27.31], [-7.39, 2.73, 26.59], [-5.43, 0.3, 24.8], [-7.39, 3.58, 24.18], [-5.43, 2.16, 23.39], [-7.47, 4.58, 21.96], [-6.89, 3.87, 19.88], [-8.86, 1.8, 19.71]], "relaxed_positions_A": [[-8.48, 1.64, 7.21], [-7.06, 0.82, 9.38], [-8.47, 0.0, 10.44], [-8.47, 1.63, 11.52], [-7.05, 0.8, 13.62], [-8.45, 1.63, 15.7], [-8.5, 0.0, 16.81], [-7.09, 0.9, 17.94], [-9.89, 4.08, 7.21], [-8.47, 3.26, 9.38], [-9.88, 2.45, 10.44], [-9.88, 4.08, 11.52], [-8.45, 3.26, 13.61], [-9.86, 4.08, 15.68], [-9.9, 2.44, 16.72], [-8.53, 3.22, 17.82], [-5.65, 1.64, 7.21], [-4.24, 0.82, 9.38], [-5.65, 0.0, 10.44], [-5.65, 1.63, 11.52], [-4.25, 0.81, 13.6], [-5.67, 1.64, 15.72], [-5.64, 0.02, 16.82], [-4.28, 0.78, 17.86], [-7.07, 4.08, 7.21], [-5.65, 3.26, 9.38], [-7.06, 2.45, 10.44], [-7.06, 4.08, 11.52], [-5.66, 3.26, 13.62], [-7.05, 4.09, 15.79], [-7.08, 2.46, 16.81], [-5.54, 3.23, 17.89], [-2.83, 1.64, 7.21], [-1.41, 0.82, 9.38], [-2.82, 0.0, 10.44], [-2.82, 1.63, 11.52], [-1.42, 0.82, 13.58], [-2.87, 1.61, 15.68], [-2.8, 4.89, 16.75], [-1.37, 0.86, 17.71], [-4.24, 4.08, 7.21], [-2.82, 3.26, 9.38], [-4.24, 2.45, 10.44], [-4.24, 4.08, 11.52], [-2.84, 3.26, 13.59], [-4.26, 4.08, 15.69], [-4.21, 2.45, 16.76], [-2.79, 3.26, 17.81], [-0.0, 1.64, 7.21], [-9.88, 0.82, 9.38], [-0.0, 0.0, 10.44], [-11.3, 1.63, 11.52], [-9.86, 0.81, 13.59], [-11.27, 1.61, 15.63], [0.0, 4.88, 16.71], [-9.89, 0.84, 17.8], [-1.42, 4.08, 7.21], [-0.0, 3.26, 9.38], [-1.41, 2.45, 10.44], [-1.41, 4.08, 11.52], [-11.28, 3.27, 13.59], [-1.42, 4.08, 15.65], [-1.4, 2.44, 16.63], [-0.07, 3.22, 17.75], [-9.29, 0.19, 31.19], [-11.17, 3.75, 30.27], [-9.28, 2.14, 29.88], [-11.17, 4.65, 27.97], [-9.29, 1.27, 27.31], [-11.17, 2.77, 26.59], [-9.27, 0.34, 24.95], [-11.2, 3.62, 24.15], [-9.3, 2.12, 23.49], [-10.97, 4.79, 21.96], [-9.29, 4.17, 20.38], [-1.3, 2.29, 19.64], [-1.75, 0.19, 31.19], [-3.64, 3.75, 30.27], [-1.75, 2.14, 29.88], [-3.64, 4.65, 27.97], [-1.75, 1.27, 27.31], [-3.63, 2.77, 26.59], [-1.82, 0.33, 24.76], [-3.63, 3.62, 24.28], [-1.83, 2.19, 23.33], [-3.96, 4.13, 19.65], [-0.33, 4.78, 19.77], [-5.67, 1.63, 19.71], [-5.52, 0.19, 31.19], [-7.4, 3.75, 30.27], [-5.52, 2.14, 29.88], [-7.4, 4.65, 27.97], [-5.52, 1.27, 27.31], [-7.4, 2.77, 26.59], [-5.43, 0.33, 24.79], [-7.39, 3.61, 24.2], [-5.44, 2.2, 23.38], [-7.45, 4.62, 21.98], [-6.82, 3.91, 19.92], [-8.83, 1.77, 19.7]], "largest_force_eV_per_A": 0.027}, "notes_on_the_results": {"warnings": ["The joined cell has rearranged, moving an atom of Cu in CuSe₂ by 2.8 Å, and another search could end elsewhere."]}, "run_times": ["structure search with the learned potential PET-MAD and D3 (100 atoms): 156 s on 16 vCPUs (Intel Xeon).", "r²SCAN+rVV10 relaxation of a slab in our DFT code, 5 runs (36 to 100 atoms): 31 to 249 s each on 16 vCPUs (AMD EPYC, Intel Xeon).", "r²SCAN+rVV10 single point of a slab in our DFT code, 5 runs (36 to 100 atoms): 21 to 332 s each on 16 vCPUs (AMD EPYC, Intel Xeon)."]}